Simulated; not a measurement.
{"material": "amorphous SiO₂/largely crystalline HfO₂ with an oxide layer of Eu", "family": "dipole layers between amorphous silica and largely crystalline hafnia", "design": {"dopant": "Eu", "codopant": null, "share": 50}, "added_cations_1e14_per_cm2": {"Eu": 7.26}, "method": "Learned potentials made this structure. NEP89 quenched the two films, and PET-MAD relaxed them, and then, with every mass set to 25 u, melted the middle of the stack at 5000 K, held it at 3200 K for 4.5 ps, cooled it to 1400 K in 9 ps and then to 100 K, and relaxed it. r²SCAN in VASP at 420 eV (PAW, Γ point, dipole correction) then relaxed it for up to 12 steps, towards 0.12 eV/Å. Atoms tagged 0 stayed where the potentials put them, and those tagged 2 moved as one body. A threshold shift is the vacuum step of a blank, which is the same stack with a layer of HfO₂, less this stack's. The learned potential is poor for open 4f shells, so it melted Y in place of Eu, and only the DFT relaxation tells the two apart. There Eu is trivalent, with its 4f electrons held in the core, so their levels are left out of the gap. Our DFT code has no PAW file of Eu, Gd or Yb with 4f in the core, so VASP calculated these cells. The undoped ones are our DFT code's.", "check_against_measurements": "This method missed its check: for six elements, differences between mean shifts were 0.32 V off, where 0.25 was allowed and predicting no change gives 0.44. That supports a large change's direction, and not its size. The other quantities are unchecked. No measured shift was compared for Eu.", "limits": "There is no silicon channel, gate metal or fixed charge, and the layer was put at the interface by hand. The potentials have no explicit long-range electrostatics. PET-MAD's energies favour large dipoles more than r²SCAN's do, so it probably exaggerates differences between layers. The slab's free faces can set its gap. The melt's height is fixed by an assumed volume for each oxide, which the added thickness mostly repeats.", "note": "This is one small glass. Its step scatters from glass to glass by 0.6 to 1.2 V, depending on the layer, so only the mean of many is a prediction. A state's shares are of its weight inside VASP's PAW spheres, and another division would give other shares.", "zero_of_the_shifts": "The blank only adds HfO₂ to HfO₂, which should shift nothing, yet its vacuum step lies 0.26 ± 0.05 V from that of the stack with no layer, for an unknown cause. So the zero of these shifts is unsure by about that much, and those from the blank were mostly more negative than the measured ones.", "threshold_shift_of_all_cells_V": {"mean": -0.406, "standard_error": 0.071, "cells": 128, "mean_from_the_stack_with_no_layer": -0.141}, "r2SCAN": {"vacuum_step_hafnia_less_silica_eV": -0.25, "slab_gap_eV": 4.202, "highest_filled_state_shares": {"Si": 0.0, "O": 0.92, "Hf": 0.06, "Eu": 0.01}, "lowest_empty_state_shares": {"Si": 0.08, "O": 0.26, "Hf": 0.25, "Eu": 0.41}, "threshold_shift_V": -1.842, "largest_force_left_eV_per_angstrom": 0.163, "dopants": {"Eu": {"effective_coordination_number": 5.57, "oxygen_bond_angstrom": 2.322, "share_of_its_oxygens_on_Si": 0.5, "share_of_its_oxygens_on_Hf": 0.6}}, "Si_O_Si_bridges": 41, "oxygens_on_one_Si": 14, "O_O_bonds": 0}, "structure_from_the_learned_potentials": {"cell_angstrom": [10.5, 10.5, 29.0], "elements": "Si O Si Si Si O O O O Si O O Si O O O O O Si O O Si O O Si Si O Si O Si O O O O Si O O Si O Si O O O Si Si O Si Si Si O Si O O O Si O O O O O O O O Si O O O O O Si O O O Hf Hf Hf Hf Hf Hf O Hf O Hf O O O O O Hf Hf O O O O Hf O O O Hf O O O O O Hf O O O O Hf Hf Hf Hf O O O O O O O O Hf O Hf O O O Hf O O O O Hf O O O O Hf O Hf O O Hf O Eu Eu O O O Eu O Eu O O O O O Eu O Eu Eu O Eu O", "tags": "11110110001110111110001100100110001001000111100100111100011001000011011112122121111121212221122221111212121121221211221111211221112211222222122211111111111111111111", "positions_angstrom": [[9.758, 8.175, 11.776], [10.018, 9.793, 11.604], [6.402, 9.552, 11.25], [2.72, 7.96, 9.262], [8.864, 7.868, 6.347], [9.933, 1.853, 11.847], [2.376, 7.922, 10.826], [5.533, 2.681, 6.684], [7.373, 4.471, 6.044], [2.384, 2.802, 8.9], [9.98, 3.266, 14.934], [9.223, 3.906, 10.253], [4.482, 5.186, 12.004], [10.433, 10.126, 8.575], [3.322, 9.446, 9.139], [8.764, 1.086, 9.797], [9.432, 7.667, 10.265], [3.274, 1.627, 9.664], [8.054, 7.496, 9.426], [9.747, 3.645, 5.396], [7.304, 3.575, 8.488], [9.928, 2.061, 5.776], [5.875, 9.04, 12.673], [0.534, 7.356, 12.403], [4.35, 5.27, 8.804], [6.373, 3.944, 7.195], [3.748, 6.414, 18.216], [0.784, 9.171, 7.563], [3.167, 4.187, 8.685], [9.98, 4.548, 13.861], [0.44, 5.605, 14.584], [6.188, 0.344, 5.666], [8.029, 0.079, 7.511], [1.421, 7.861, 8.249], [10.426, 3.238, 11.091], [2.064, 2.247, 7.437], [4.922, 0.519, 8.018], [7.138, 10.338, 16.456], [10.311, 8.581, 6.426], [8.949, 4.845, 6.177], [3.718, 6.763, 8.884], [2.641, 7.826, 13.641], [8.672, 7.932, 12.906], [8.465, 4.573, 9.026], [4.166, 0.29, 9.399], [1.906, 10.106, 6.88], [2.13, 1.106, 6.303], [9.081, 0.58, 11.304], [5.07, 1.144, 6.518], [5.334, 5.141, 7.536], [4.234, 3.264, 14.266], [7.269, 9.604, 14.997], [5.245, 0.011, 10.587], [7.698, 5.919, 9.52], [7.746, 10.481, 5.905], [3.649, 1.097, 5.72], [9.071, 6.394, 5.672], [4.905, 5.085, 10.398], [2.897, 5.725, 12.086], [9.815, 1.931, 7.405], [0.899, 1.515, 5.305], [5.705, 0.645, 16.176], [9.45, 4.824, 7.734], [9.256, 0.728, 8.343], [8.181, 7.773, 7.832], [7.981, 8.925, 5.466], [1.212, 9.941, 15.309], [7.554, 0.176, 11.786], [8.751, 1.072, 5.188], [2.17, 7.188, 12.237], [6.964, 8.488, 10.148], [1.15, 3.041, 10.007], [4.501, 3.665, 12.683], [7.075, 9.093, 23.383], [5.341, 7.652, 18.002], [8.825, 6.508, 22.284], [5.323, 1.257, 22.281], [3.614, 4.936, 19.622], [5.323, 6.506, 22.285], [5.571, 3.588, 15.229], [7.05, 5.158, 19.713], [8.499, 0.746, 16.615], [8.801, 2.194, 18.414], [5.342, 8.958, 19.598], [1.822, 10.388, 23.752], [8.669, 3.783, 19.675], [0.078, 5.1, 21.805], [1.842, 6.274, 20.027], [0.074, 9.095, 23.384], [1.823, 6.507, 22.288], [0.071, 10.349, 21.8], [1.837, 0.986, 20.128], [3.181, 3.801, 17.88], [3.572, 10.344, 21.797], [0.074, 3.843, 23.386], [7.075, 2.37, 21.994], [1.822, 2.693, 23.809], [5.337, 6.266, 20.2], [8.99, 7.516, 18.076], [5.479, 3.912, 19.299], [8.903, 6.29, 20.086], [8.825, 7.944, 23.811], [0.092, 0.987, 18.157], [5.323, 10.385, 23.754], [6.984, 10.246, 19.701], [0.075, 7.626, 21.993], [1.898, 8.991, 19.812], [0.136, 3.505, 18.006], [8.822, 10.386, 23.758], [3.639, 10.185, 19.64], [8.825, 1.258, 22.283], [3.574, 9.093, 23.382], [0.078, 10.041, 19.621], [1.824, 7.947, 23.812], [3.49, 8.984, 17.712], [1.782, 2.034, 16.361], [7.076, 10.343, 21.798], [3.573, 7.619, 21.996], [1.807, 3.752, 19.987], [0.225, 8.706, 17.929], [8.765, 9.007, 19.547], [7.611, 3.478, 15.1], [0.073, 2.377, 21.991], [1.826, 2.298, 18.543], [7.616, 1.902, 14.05], [7.075, 7.62, 21.994], [8.821, 5.135, 23.755], [1.913, 7.533, 18.328], [8.886, 0.99, 20.135], [0.112, 6.149, 18.069], [5.324, 2.693, 23.808], [3.57, 5.092, 21.802], [0.038, 4.874, 19.669], [5.243, 0.888, 20.253], [7.071, 5.094, 21.8], [3.573, 2.37, 21.994], [5.322, 5.134, 23.758], [3.572, 3.842, 23.385], [8.825, 2.694, 23.811], [1.821, 1.259, 22.28], [8.392, 5.005, 13.974], [5.324, 7.944, 23.808], [7.074, 3.841, 23.383], [1.824, 5.136, 23.764], [3.815, 6.483, 14.888], [7.195, 7.5, 14.367], [8.937, 7.532, 16.033], [0.117, 4.203, 12.391], [6.949, 1.335, 18.502], [3.146, 0.243, 16.1], [5.275, 6.107, 13.1], [6.052, 0.517, 13.81], [5.442, 7.408, 15.945], [7.085, 6.514, 18.171], [4.029, 1.643, 14.354], [7.63, 3.379, 17.08], [3.559, 1.118, 18.12], [5.341, 2.584, 17.603], [2.003, 6.824, 16.281], [10.446, 1.106, 15.686], [1.373, 4.469, 16.284], [6.987, 9.229, 17.654], [0.466, 7.817, 15.038], [3.131, 4.297, 14.879]]}, "structure_after_r2SCAN": {"cell_angstrom": [10.5, 10.5, 29.0], "elements": "Si O Si Si Si O O O O Si O O Si O O O O O Si O O Si O O Si Si O Si O Si O O O O Si O O Si O Si O O O Si Si O Si Si Si O Si O O O Si O O O O O O O O Si O O O O O Si O O O Hf Hf Hf Hf Hf Hf O Hf O Hf O O O O O Hf Hf O O O O Hf O O O Hf O O O O O Hf O O O O Hf Hf Hf Hf O O O O O O O O Hf O Hf O O O Hf O O O O Hf O O O O Hf O Hf O O Hf O Eu Eu O O O Eu O Eu O O O O O Eu O Eu Eu O Eu O", "tags": "11110110001110111110001100100110001001000111100100111100011001000011011112122121111121212221122221111212121121221211221111211221112211222222122211111111111111111111", "positions_angstrom": [[9.869, 8.177, 11.759], [10.061, 9.801, 11.555], [6.388, 9.482, 11.131], [2.751, 7.988, 9.226], [8.864, 7.868, 6.347], [9.925, 1.825, 11.842], [2.537, 8.06, 10.802], [5.533, 2.681, 6.684], [7.373, 4.471, 6.044], [2.384, 2.802, 8.9], [9.848, 3.327, 14.691], [9.196, 3.816, 10.21], [4.481, 5.125, 11.912], [10.433, 10.126, 8.575], [3.323, 9.472, 9.02], [8.771, 1.109, 9.787], [9.453, 7.67, 10.263], [3.274, 1.632, 9.665], [8.089, 7.47, 9.412], [9.747, 3.645, 5.396], [7.304, 3.575, 8.488], [9.928, 2.061, 5.776], [5.871, 8.874, 12.502], [0.702, 7.431, 12.308], [4.35, 5.27, 8.804], [6.373, 3.944, 7.195], [3.626, 6.067, 17.771], [0.784, 9.171, 7.563], [3.167, 4.187, 8.685], [9.873, 4.585, 13.605], [0.33, 5.617, 14.327], [6.188, 0.344, 5.666], [8.029, 0.079, 7.511], [1.421, 7.861, 8.249], [10.42, 3.178, 11.022], [2.064, 2.247, 7.437], [4.922, 0.519, 8.018], [7.038, 10.057, 16.204], [10.311, 8.581, 6.426], [8.949, 4.845, 6.177], [3.718, 6.763, 8.884], [2.908, 7.982, 13.554], [8.865, 7.891, 12.95], [8.47, 4.553, 9.021], [4.15, 0.296, 9.383], [1.906, 10.106, 6.88], [2.13, 1.106, 6.303], [9.083, 0.549, 11.274], [5.07, 1.144, 6.518], [5.334, 5.141, 7.536], [4.099, 3.087, 13.982], [7.23, 9.415, 14.725], [5.23, -0.005, 10.561], [7.738, 5.901, 9.538], [7.746, 10.481, 5.905], [3.649, 1.097, 5.72], [9.071, 6.394, 5.672], [4.956, 5.074, 10.333], [2.966, 5.817, 12.045], [9.815, 1.931, 7.405], [0.899, 1.515, 5.305], [5.626, 0.387, 15.886], [9.45, 4.824, 7.734], [9.256, 0.728, 8.343], [8.181, 7.773, 7.832], [7.981, 8.925, 5.466], [0.911, 9.842, 14.811], [7.562, 0.075, 11.682], [8.751, 1.072, 5.188], [2.334, 7.332, 12.21], [6.953, 8.457, 10.023], [1.125, 2.987, 9.944], [4.362, 3.558, 12.425], [6.964, 8.815, 22.973], [5.238, 7.33, 17.832], [8.714, 6.231, 21.874], [5.211, 0.979, 21.872], [3.476, 4.64, 19.235], [5.211, 6.228, 21.875], [5.517, 3.281, 14.853], [6.938, 4.814, 19.345], [8.418, 0.418, 16.422], [8.719, 1.892, 18.078], [5.217, 8.703, 19.34], [1.71, 10.11, 23.343], [8.552, 3.499, 19.333], [-0.034, 4.822, 21.395], [1.764, 5.994, 19.657], [-0.037, 8.818, 22.974], [1.711, 6.229, 21.879], [-0.041, 10.071, 21.39], [1.738, 0.719, 19.748], [3.07, 3.476, 17.544], [3.46, 10.066, 21.388], [-0.038, 3.565, 22.976], [6.963, 2.092, 21.584], [1.71, 2.416, 23.399], [5.21, 6.025, 19.768], [8.862, 7.181, 17.858], [5.345, 3.645, 18.981], [8.802, 5.997, 19.72], [8.713, 7.666, 23.401], [0.0, 0.697, 17.812], [5.211, 10.108, 23.344], [6.847, 9.992, 19.335], [-0.037, 7.348, 21.584], [1.747, 8.737, 19.452], [-0.026, 3.186, 17.685], [8.71, 10.108, 23.348], [3.503, 9.91, 19.254], [8.713, 0.98, 21.874], [3.462, 8.815, 22.972], [-0.046, 9.766, 19.243], [1.712, 7.669, 23.402], [3.402, 8.645, 17.452], [1.566, 1.818, 15.952], [6.964, 10.065, 21.388], [3.461, 7.341, 21.586], [1.674, 3.468, 19.594], [0.093, 8.386, 17.542], [8.652, 8.736, 19.203], [7.541, 3.41, 14.82], [-0.038, 2.099, 21.581], [1.684, 1.993, 18.148], [7.79, 1.722, 13.972], [6.963, 7.342, 21.585], [8.709, 4.857, 23.346], [1.822, 7.277, 18.01], [8.787, 0.704, 19.761], [0.008, 5.818, 17.728], [5.212, 2.416, 23.398], [3.458, 4.814, 21.392], [-0.084, 4.551, 19.312], [5.088, 0.658, 19.815], [6.96, 4.816, 21.39], [3.461, 2.092, 21.585], [5.21, 4.857, 23.348], [3.461, 3.564, 22.976], [8.714, 2.416, 23.401], [1.709, 0.981, 21.87], [8.269, 4.95, 13.613], [5.212, 7.667, 23.399], [6.962, 3.563, 22.974], [1.712, 4.858, 23.355], [3.696, 6.343, 14.849], [7.045, 7.259, 14.09], [8.643, 7.19, 15.866], [0.158, 4.207, 12.23], [6.855, 1.102, 18.181], [2.881, -0.027, 15.585], [5.365, 5.91, 13.011], [6.019, 0.454, 13.617], [5.439, 7.162, 15.785], [6.989, 6.206, 17.889], [3.869, 1.471, 14.035], [7.592, 3.158, 16.736], [3.346, 0.78, 17.682], [5.155, 2.258, 17.275], [1.823, 6.718, 16.015], [10.131, 1.025, 15.145], [1.182, 4.301, 16.016], [6.805, 8.974, 17.399], [0.091, 7.761, 14.96], [3.044, 4.108, 14.653]]}, "run_times": ["melt and quench of 2 cells with the learned potential PET-MAD, 64 runs (164 atoms): 2,331 to 5,099 s each on 4 vCPUs (AMD EPYC, Intel Xeon).", "r²SCAN relaxation in VASP, 128 runs (164 atoms): 930 to 4,250 s each on 16 vCPUs (AMD EPYC, Intel Xeon).", "HSE06 single point in VASP, 4 runs (164 atoms): 1,273 to 1,551 s each on 16 vCPUs (AMD EPYC)."]}